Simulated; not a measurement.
{"formula": "NiSnCl6", "space_group": "P-31c", "property": "magnetic ground state among collinear orders", "method": {"name": "r²SCAN+U+rVV10 (U = 2.4 eV on Ni)", "program": "dft", "known_error": "On oxides and halides with a U in our tests, it told rightly whether a magnet has a net moment or is an antiferromagnet in 158 of 184, missed measured ordered moments by 0.3 μB on average, and gave an order to 10 of 11 that really have none. Its competing phases and elements may have used any of our builds. Put on one zero, their energies agreed within 0.13 meV per atom in nine of ten, but about one magnetic run in fifty ended in another state."}, "notes": ["The moments are spins alone, and a site's is that within a sphere whose radius is about 0.4 of its atom's shortest bond.", "The values with spin–orbit coupling rest on a further run, with no atom moved and the spins started along c. All the others leave it out.", "In our tests on five chlorides and bromides, the gap in r²SCAN with a U was up to 1.5 eV too narrow."], "caution": "Some of these results are doubtful; see the notes after them.", "values": {"magnetic_order": "antiferromagnetic", "kind_of_order_is_decided_in_this_method": true, "net_moment_μB_per_formula_unit": 0.0, "site_moments_μB": {"Ni": [1.67, -1.67], "Cl": [0.04, -0.04]}, "with_spin_orbit": {"sizes_of_spin_moments_μB": {"Ni": 1.67}}, "without_it_on_the_same_k_points": {"sizes_of_spin_moments_μB": {"Ni": 1.67}}, "list_of_orders": [{"order": "the ground state's order (spins opposed in all of the Ni–Ni pairs at 5.83 Å and none at 6.15 Å)", "energy_meV_per_magnetic_atom": -0.9}, {"order": "spins opposed in none of the Ni–Ni pairs at 5.83 Å and 2/3 at 6.15 Å", "energy_meV_per_magnetic_atom": -0.5}, {"order": "spins opposed in half of the Ni–Ni pairs at 5.83 Å and none at 6.15 Å", "energy_meV_per_magnetic_atom": -0.4}, {"order": "spins opposed in half of the Ni–Ni pairs at 5.83 Å and 2/3 at 6.15 Å", "energy_meV_per_magnetic_atom": -0.4}, {"order": "parallel spins", "energy_meV_per_magnetic_atom": 0}]}, "structure": {"cell": {"a": 6.148, "c": 11.67}, "sites": [["Ni", "2a", 0, 0, 0.25], ["Sn", "2c", "1/3", "2/3", 0.25], ["Cl", "12i", 0.0158, 0.3285, 0.1312]], "relaxed_in": "r²SCAN+U+rVV10 (U = 2.4 eV on Ni)", "starting_structure": "a calculated one, made by putting other elements into a structure from the Materials Project or the Crystallography Open Database and relaxing it with the learned potential PET-OMat"}, "ground_state": {"method": "r²SCAN+U+rVV10", "program": "dft", "energy_above_hull_meV_per_atom": 0}, "notes_on_the_results": {"notes": ["By their coarse meshes of k-points, the list's energies can be several meV off.", "The lowest orders that were compared lie within 1 meV per magnetic atom of each other, so in this method the crystal would order only below about 10 K, if at all, unless other pairs of spins couple more strongly.", "Spins are opposed in all of the Ni–Ni pairs at 5.83 Å and in none at 6.15 Å. The spins form alternating (001) layers, 5.8 Å apart.", "This is the lowest state found from 12 collinear starts. The list's distances and energies, per Ni, are from rougher runs with fewer k-points, on the structure relaxed from parallel spins. With the full k-points, and relaxed only where that promised a gain, this state lies 0.9 meV per Ni below parallel spins. Relaxing this order promised next to no gain, so its structure is the one to which the parallel start relaxed. The list leaves out further states, from −0.2 up."]}}